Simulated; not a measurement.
{"formula": "C14H13N3O3S", "space_group": "P2_1", "property": "band gap", "method": {"name": "HSE06, without phonons or spin–orbit coupling, but for the values that name the coupling", "program": "dft", "known_error": "In our tests on crystals of molecules or rare-gas atoms, HSE06's gap was 2 to 4.6 eV narrower than our G₀W₀'s and 3.8 narrower than one measured band gap, though 0.3 above one edge of absorption."}, "notes": ["Coordinates of k are in the reciprocal axes of the conventional cell."], "structure": {"cell": {"a": 10.815, "b": 5.665, "c": 11.898, "beta": 116.91}, "sites": [["C", "2a", 0.064, -0.0335, 0.1266], ["C", "2a", 0.0645, 0.1435, 0.2079], ["C", "2a", 0.1119, 0.1651, 0.6431], ["C", "2a", 0.1282, 0.1222, 0.5353], ["C", "2a", 0.1676, 0.3146, 0.2505], ["C", "2a", 0.1676, 0.9605, 0.0879], ["C", "2a", 0.1742, 0.0201, 0.7488], ["C", "2a", 0.207, 0.9317, 0.5294], ["C", "2a", 0.2501, 0.8317, 0.7402], ["C", "2a", 0.2701, 0.1328, 0.1285], ["C", "2a", 0.2705, 0.3112, 0.2102], ["C", "2a", 0.2667, 0.7843, 0.6333], ["C", "2a", 0.3538, 0.5686, 0.6523], ["C", "2a", 0.3759, 0.5, 0.2488], ["H", "2a", 0.0182, 0.3358, 0.9075], ["H", "2a", 0.0181, 0.6494, 0.7645], ["H", "2a", 0.0528, 0.3168, 0.6462], ["H", "2a", 0.0802, 0.2416, 0.4559], ["H", "2a", 0.1688, 0.821, 0.0259], ["H", "2a", 0.1662, 0.454, 0.3125], ["H", "2a", 0.1661, 0.0589, 0.8343], ["H", "2a", 0.2215, 0.9001, 0.4462], ["H", "2a", 0.3504, 0.1259, 0.098], ["H", "2a", 0.3911, 0.4822, 0.0858], ["H", "2a", 0.3856, 0.5605, 0.4229], ["H", "2a", 0.4867, 0.7467, 0.3803], ["H", "2a", 0.4978, 0.6937, 0.1918], ["O", "2a", 0.256, 0.4841, 0.8907], ["O", "2a", 0.3832, 0.4886, 0.5697], ["O", "2a", 0.4634, 0.7273, 0.9587], ["N", "2a", 0.396, 0.4689, 0.7662], ["N", "2a", 0.4146, 0.6137, 0.3563], ["N", "2a", 0.4291, 0.5554, 0.1726], ["S", "2a", 0.3468, 0.6187, 0.8548]], "relaxed_in": "r²SCAN+rVV10", "starting_structure": "a measured one from the Crystallography Open Database"}, "values": {"band_gap_eV": 4.43, "gap_type": "indirect", "valence_top_at": "zone-boundary point k = (0.5, 0, −0.5)", "conduction_bottom_at": "zone-boundary point k = (0, 0.5, 0)", "least_direct_gap_eV": 4.62, "least_direct_gap_at": "zone-boundary point k = (0.5, 0, −0.5)", "band_gap_with_spin_orbit_eV": 4.43}, "ground_state": {"method": "r²SCAN+rVV10", "program": "dft", "energy_above_hull_meV_per_atom": 204, "band_gap_eV": 3.54, "magnetic_order": "none"}, "notes_on_the_results": {"notes": ["Spin–orbit coupling doesn't change the gap in r²SCAN on this structure, and so is taken not to change HSE06's.", "The remaining notes are on the crystal's structure and ground state.", "Its volume ends 6% smaller than in the measured structure from which it began. The calculation leaves out thermal and zero-point expansion."]}, "run_times": {"this_property": ["HSE06 single point with band energies (68 atoms, 12 k-points, bands at 8 k-points): 75 s on 32 vCPUs (Intel Xeon).", "r²SCAN single point, 2 runs (68 atoms): 11 s (16 k-points) and 21 s (64 k-points) on 16 vCPUs (AMD EPYC).", "r²SCAN single point with band energies, 2 runs (68 atoms, 16 k-points): 24 s (bands at 36 k-points) and 42 s (bands at 55 k-points) on 16 vCPUs (AMD EPYC).", "r²SCAN+SOC single point with band energies (68 atoms, 16 k-points, with a search for the band edges over many further k-points): 2.6 min on 16 vCPUs (AMD EPYC).", "Together these used 1.8 vCPU-hours.", "Of these, the runs added for a study of the band edges with spin–orbit coupling (methods run: r²SCAN, r²SCAN+SOC) used 67 vCPU-minutes.", "A calculation may also rest on runs that weren't added for it."]}}